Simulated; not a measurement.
{"formula": "Ta6VPt", "space_group": "Pm-3", "property": "surface energy and work function", "of": {"face": "(1 0 0)", "terminations": ["half a plane of Ta, with Ta2V at 1.28 Å beneath it as cut", "half a plane of Ta, with Ta2Pt at 1.30 Å beneath it as cut"]}, "method": {"name": "r²SCAN on a slab", "program": "dft"}, "notes": ["The cut leaves half of one plane on each side, and a face that ends in a whole plane can have very different values.", "The cut breaks 33.8 Ta–Ta (2.57 to 3.16 Å), 11.3 Ta–Pt (2.89 Å) and 11.3 Ta–V (2.88 Å) bonds per nm², for the two new faces together.", "The slab's two sides differ, so its energy and stress are their means, and any pair of numbers is in the order of the terminations.", "The slab is bare and stoichiometric. A learned potential (PET-OMat) chose its cut and starting positions, from which r²SCAN relaxed it, with its middle held.", "The values leave out spin–orbit coupling.", "The remaining notes are on the crystal's structure and ground state.", "r²SCAN can give a metal moments that are too large, or that the real one lacks, and can choose the wrong order."], "caution": "Some of these results are doubtful; see the notes after them.", "values": {"mean_surface_energy_J_per_m2": null, "work_function_eV": null}, "structure": {"cell": {"a": 5.163}, "sites": [["Ta", "6f", 0.2486, 0, 0.5], ["V", "1a", 0, 0, 0], ["Pt", "1b", 0.5, 0.5, 0.5]], "relaxed_in": "r²SCAN", "starting_structure": "a calculated one from the Alexandria database", "slab": {"atoms": 32, "thickness_A": 10.3, "surface_cell": {"a": 5.16, "b": 10.33, "gamma": 90.0}}}, "ground_state": {"method": "r²SCAN", "program": "dft", "energy_above_hull_meV_per_atom": 16, "magnetic_order": "antiferromagnetic", "kind_of_order_is_decided_in_this_method": false}, "notes_on_the_results": {"notes": ["Those differ slightly, which adds to the error of any difference between the runs, and can by itself fail a check.", "The slab, or the cell that it's set against, may not have kept the crystal's state of spins and orbitals. So its figures are unreliable, and none is given as a value.", "The remaining notes are on the crystal's structure and ground state.", "The magnetic order is undecided, since the lowest states are too close to rank with confidence."], "on_the_method": {"known_error": "None applies, since it gives no value."}}, "run_times": {"this_property": ["The learned potential PET-OMat, first guess at the structure, which DFT may not use (16 atoms): 12 s on 4 vCPUs (Intel Xeon).", "The learned potential PET-OMat, screening and relaxations of candidate slabs, 3 runs (at most 96 atoms): from 43 s (1 face) to 2.1 min (7 faces) on 16 vCPUs, summing to 3.7 min.", "r²SCAN relaxation in a fixed cell, 6 runs (spin-polarised, cell with vacuum): from 96 s (16 atoms, 49 k-points, 6 steps) to 17 min (48 atoms, 20 k-points, 7 steps) on 16 vCPUs (Intel Xeon), summing to 60 min.", "r²SCAN single point, 10 runs (spin-polarised): from 1.7 min (16 atoms, 847 k-points) to 23 min (64 atoms, 40 k-points, cell with vacuum) on 16 vCPUs (Intel Xeon), summing to 82 min.", "r²SCAN relaxation in a fixed cell, 2 runs (48 atoms, 20 k-points, spin-polarised, cell with vacuum, 5 steps): 2.6 to 3.1 h each on 16 vCPUs (Intel Xeon).", "r²SCAN single point (48 atoms, 48 k-points, spin-polarised, cell with vacuum): 92 min on 16 vCPUs (Intel Xeon).", "Together these used 154 vCPU-hours.", "These runs were for 7 cuts of its faces together."]}}